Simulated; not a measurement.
{"formula": "IrSb2", "space_group": "P2_1/c", "property": "Bader charges", "method": {"name": "r²SCAN, with Bader's analysis of the density", "program": "our DFT code", "known_error": "In our tests on over 100 crystals, our DFT code's and VASP's mean charges of an element differed by 0.01 e in the median, and by about 0.3 e at most, in perchlorates, where our DFT code's match a calculation with all the electrons."}, "notes": ["A Bader charge is not an oxidation state: in a salt it's usually smaller, and in an alloy it also counts how the atoms share the space.", "Our own script averages the atoms' charges, and gives any maximum of the density on a bond between two like atoms of a non-metal or metalloid to those atoms.", "The values leave out spin–orbit coupling."], "caution": "The crystal's structure or ground state is in some doubt; see the notes after the results.", "structure": {"cell": {"a": 6.647, "b": 6.593, "c": 6.746, "beta": 114.76}, "sites": [["Ir", "4e", 0.2286, 0.0007, 0.21], ["Sb", "4e", 0.1554, 0.6372, 0.3225], ["Sb", "4e", 0.3505, 0.1337, 0.6223]], "relaxed_in": "r²SCAN", "starting_structure": "a calculated one from the Materials Project"}, "values": {"mean_charges_e": {"Ir": -0.84, "Sb": 0.42}, "mean_basin_volumes_Å3": {"Ir": 21.6, "Sb": 22.8}}, "ground_state": {"method": "r²SCAN", "program": "our DFT code", "energy_above_hull_meV_per_atom": 0, "magnetic_order": "none"}, "notes_on_the_results": {"notes": ["The remaining notes are on the crystal's structure and ground state.", "An estimate puts this formula's other structure higher. It rests on a stored DFT result in ABINIT's r²SCAN, shifted by a fit to the scale of our DFT code's r²SCAN. Only the shift depends on a structure that a learned potential relaxed.", "Without spin–orbit coupling, a narrow gap in r²SCAN of a compound of Sb, Te, Hg or Tl can be too wide as well as too narrow."]}, "run_times": {"this_property": ["Our DFT code, r²SCAN single point with Bader charges (12 atoms, 150 k-points): 34 s on 4 vCPUs (Intel Xeon)."]}}